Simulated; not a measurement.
{"formula": "Ca3Er2UN6", "space_group": "C2/m", "property": "orbital make-up of the electronic states", "method": {"name": "r²SCAN, with Löwdin's projections of the states", "program": "our DFT code", "known_error": "In our tests on 61 crystals, our DFT code and VASP agreed within 0.05 eV on a centre and 1 point on a share nine times in ten, but another choice of orbitals often changes a share by 10 to 60% of itself, and typically moves a centre by 0.1 eV, or by 0.3 for an early metal's d and 0.7 for a metal's p."}, "notes": ["Our DFT code projects the states on free atoms' orbitals, made orthogonal by Löwdin's method, and our own script averages over energy, so counts and shares are approximate.", "A shell's centre is the mean energy of the middle 80% of its filled states, over all its element's atoms, and its marks are the means around their 10% and 90% points. Its count includes its share of the bonds, so a formally empty shell has one too.", "What a shell has below the lowest energy that is counted, as in the 2s bands of N, O and F, is left out, so its count can be short.", "Energies are from the valence-band top, and states are counted down to −12 eV. A shell may have gaps between its marks, so its centre is a mean and needn't be a level. Weight in a distant band can pull a mark far out, and the centre too.", "In reality the 5f states of U are much changed by spin–orbit coupling and by correlation, which are left out, so their figures are only a rough guide.", "The shares of the highest filled and the lowest empty state are means over any states that are degenerate with them. Those within 0.3 eV can differ, since a flatter band nearby can outweigh that state.", "The rest of the states lies in shells that aren't named, such as most elements' outer s, or in no orbital, as between the atoms. Most metals' empty p shells aren't projected on, so their neighbours' counts and shares take in part of that weight.", "The empty d shell of Ca is projected on for the shares, and not for the counts.", "The d shells of Ca, Er and U are wide enough to take in part of the neighbours' states, so their weight in the filled states can be too high.", "The remaining notes are on the crystal's structure and ground state.", "Er is calculated as trivalent, with its 4f electrons held in the core, so their moment and levels are left out. Its PAW file is pslibrary's, regenerated with an added f projector that was set by agreement with VASP.", "In our tests against measurement, r²SCAN bound U₂N₃ too strongly, by 0.12 to 0.15 eV per atom, though it had UN's formation energy right.", "The gap in r²SCAN is typically 20 to 30% too narrow, by our tests.", "With spin–orbit coupling a gap in r²SCAN is usually too narrow, so it needn't be nearer the real one than the gap without.", "The ground state's values with spin–orbit coupling are our DFT code's without it, plus the changes that VASP finds in r²SCAN, since our DFT code can't add it with our PAW files that hold 4f electrons in the core."], "caution": "The crystal's structure or ground state is in some doubt; see the notes after the results.", "structure": {"cell": {"a": 5.953, "b": 10.316, "c": 6.003, "beta": 109.33}, "sites": [["Ca", "2a", 0, 0, 0], ["Ca", "4g", 0, 0.3323, 0], ["Er", "4h", 0, 0.1667, 0.5], ["U", "2d", 0, 0.5, 0.5], ["N", "4i", 0.2613, 0, 0.7146], ["N", "8j", 0.2296, 0.3435, 0.7196]], "relaxed_in": "r²SCAN", "starting_structure": "a calculated one from the Alexandria database"}, "values": {"filled_shells": {"Er 5d": {"electrons_per_atom": 1.6, "centre_eV": -1.8, "lower_mark_eV": -7.5, "upper_mark_eV": -0.5}, "U 6d": {"electrons_per_atom": 2.0, "centre_eV": -2.31, "lower_mark_eV": -3.2, "upper_mark_eV": -1.3}, "U 5f": {"electrons_per_atom": 2.6, "centre_eV": -0.97, "lower_mark_eV": -3.2, "upper_mark_eV": -0.3}, "N 2p": {"electrons_per_atom": 4.2, "centre_eV": -1.32, "lower_mark_eV": -2.7, "upper_mark_eV": -0.3}}, "shares_within_0.3_eV_of_the_valence_band_top_percent": {"N 2p": 72, "Ca 3d": 9, "U 5f": 9, "Er 5d": 3, "the rest": 6}, "shares_within_0.3_eV_of_the_conduction_band_bottom_percent": {"U 5f": 87, "Ca 3d": 5, "Er 5d": 5, "N 2p": 2, "the rest": 1}, "shares_of_the_highest_filled_state_percent": {"N 2p": 79, "Ca 3d": 10, "U 5f": 6, "the rest": 5}, "shares_of_the_lowest_empty_state_percent": {"U 5f": 74, "Ca 3d": 13, "Er 5d": 9, "N 2p": 2, "U 6d": 1, "the rest": 1}}, "ground_state": {"method": "r²SCAN", "program": "our DFT code", "energy_above_hull_meV_per_atom": 0, "magnetic_order_without_4f_moments": "none"}, "notes_on_the_results": {"notes": ["The remaining notes are on the crystal's structure and ground state.", "The ground state's band edges weren't searched for again with spin–orbit coupling, so its gap with that may be too wide."]}, "run_times": {"this_property": ["Our DFT code, r²SCAN single point with density of states, 2 runs (12 atoms, 5×5×5 k-mesh, 1,210-point k-mesh for the density of states): 28 to 35 s each on 16 vCPUs (Intel Xeon).", "Of these, the runs added for the analysis of the shells (methods run: r²SCAN) used 7.5 vCPU-minutes.", "Of these, the runs added for the analysis of the band edges (methods run: r²SCAN) used 9.3 vCPU-minutes.", "A calculation may also rest on runs that weren't added for it."]}}